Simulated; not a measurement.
{"formula": "Cu2CdGeTeSe3", "space_group": "Cm", "property": "point defect", "of": {"defect": "Te vacancy"}, "method": {"name": "DD-RSH-CAM supercell at one k-point, with the atoms held where r²SCAN+rVV10 left them after a search in PBEsol, and corrected for its size", "program": "VASP 6.6.1, with our DFT code for the band gap and the permittivities, and pydefect 0.10.1 for the correction", "known_error": "Seven anion vacancies' levels were 0.2 eV from measured ones on average."}, "notes": ["Those differ slightly, which adds to the error of any difference between the runs, and can by itself fail a check.", "The remaining notes are on the crystal's structure and ground state.", "The ground state's two gaps alone don't show whether spin–orbit coupling has inverted the bands.", "r²SCAN+rVV10 puts Cu's and Ag's filled d levels too high, so such a compound's gap is typically 0.6 to 1.1 eV too narrow, and can close."], "caution": "Some of these results are doubtful; see the notes after them.", "values": {"host_band_gap_eV": 1.06, "stable_charges": [0], "further_charges_may_be_stable": true, "transition_levels": []}, "structure": {"cell": {"a": 8.29, "b": 8.259, "c": 6.937, "beta": 125.91}, "sites": [["Cu", "4b", 0, 0.2365, 0], ["Cd", "2a", 0.4921, 0, 0.4749], ["Ge", "2a", 0.978, 0, 0.4824], ["Te", "2a", 0.3632, 0, 0.7678], ["Se", "2a", 0.8868, 0, 0.7536], ["Se", "4b", 0.3545, 0.2704, 0.2157]], "relaxed_in": "r²SCAN+rVV10", "starting_structure": "a calculated one from the Open Quantum Materials Database"}, "ground_state": {"method": "r²SCAN+rVV10", "program": "our DFT code", "energy_above_hull_meV_per_atom": 17, "magnetic_order": "none"}, "notes_on_the_results": {"notes": ["Charges from +2 to 0 were calculated, in a supercell of 48 atoms whose images lie 10.8 Å apart. There, at one mean-value k-point, away from Γ, VASP relaxed six defect structures with PBEsol, and then, with r²SCAN+rVV10, the best at each charge that the defect held. A relaxation stops, often at its first step in the second functional, once it is predicted to gain under 4 meV more in the first or 8 meV in the second, and that gain is counted. One that runs out of steps may have up to 50 meV left. The size correction (after Kumagai and Oba) uses a static permittivity of 12.7 to 13.5 by axis, from our DFT code's perturbation theory with r²SCAN. That functional gives this crystal a direct gap of only 0.16 eV, so the permittivity is a rough one, from a coarse k-mesh that avoids the points of high symmetry.", "VASP then ran DD-RSH-CAM on one of the defect's structures and on the perfect cell, with the atoms held. Those are the states that were stable in r²SCAN or might become so, and the hybrid hasn't tested any other charge. The valence-band top is the perfect cell's highest level, moved by r²SCAN's step from its k-point to the true top, and the gap of 1.1 eV is DD-RSH-CAM's by our DFT code. These values leave out spin–orbit coupling, which narrows the ground state's gap by 0.07 eV. DD-RSH-CAM's share of exact exchange falls from 100% at short range to 8% at long range, which is the inverse of the crystal's electronic permittivity, and is half way between at 0.4 Å. In our tests DD-RSH-CAM gives Cu₂O its measured gap, but makes those of CuCl, CuBr and CuI 0.5 to 0.8 eV too wide.", "The defect is neutral at every Fermi level, with no level found in the gap. No positive state was found to be stable in the gap. No negative state was found to be stable in the gap.", "Counting from the valence-band top, the study from r²SCAN+rVV10's energies, in HSE06's gap of 0.8 eV, has no level in the gap.", "At a charge of 0, its 2 nearest Cu (at first 2.54 Å away) move about 0.45 Å outwards, its nearest Ge (at first 2.59 Å away) moves about 0.55 Å inwards, and its nearest Cd (at first 2.80 Å away) moves about 0.3 Å outwards.", "No run was made at a negative charge, since the search stops where PBEsol shows no level of the defect's own for more electrons, so such a state isn't ruled out."]}, "run_times": {"this_property": ["Our DFT code, r²SCAN DFPT permittivity and Born charges with their ground state (8 atoms, 200 k-points, 847-point k-mesh for the density and further k-points of its own for the field's response): 3.9 min on 16 vCPUs (AMD EPYC).", "Our DFT code, RPA@r²SCAN dielectric matrix at one q-point with its ground state (8 atoms, 4 k-points, 802 empty bands, 150 eV screening cutoff): 40 s on 16 vCPUs (AMD EPYC).", "Our DFT code, DD-RSH-CAM single point (8 atoms, 75 k-points): 2.6 min on 16 vCPUs (AMD EPYC).", "Our DFT code, DD-RSH-CAM's screened stand-in single point with band energies (8 atoms, 75 k-points, bands at 3 k-points): 2.3 min on 16 vCPUs (AMD EPYC).", "Our DFT code, r²SCAN single point, 2 runs (8 atoms): 12 s (60 k-points) and 26 s (200 k-points) on 4 vCPUs (AMD EPYC).", "Our DFT code, r²SCAN single point with band energies (8 atoms, 128 k-points, bands at 172 k-points): 19 s on 16 vCPUs (AMD EPYC).", "Our DFT code, r²SCAN single point with band energies (8 atoms, 128 k-points, bands at 15 k-points): 20 s on 4 vCPUs (AMD EPYC).", "Our DFT code, HSE06 single point with band energies, 2 runs (8 atoms, 75 k-points): 2.6 min (bands at 5 k-points) and 2.8 min (bands at 3 k-points) on 16 vCPUs (AMD EPYC).", "Our DFT code, HSE06 single point (8 atoms, 75 k-points): 73 s on 16 vCPUs (AMD EPYC).", "Our DFT code, r²SCAN single point with band energies (8 atoms, 100 k-points, bands at 4 k-points): 16 s on 4 vCPUs (AMD EPYC).", "Our DFT code, r²SCAN DFPT permittivity and Born charges with their ground state (8 atoms, 45 k-points): 3.2 min on 16 vCPUs (AMD EPYC).", "Our DFT code, r²SCAN DFPT Γ-point phonons with their ground state (8 atoms, 45 k-points): 16 min on 16 vCPUs (AMD EPYC).", "pydefect, finite-size charge corrections, 3 runs: 2 to 3 s each on 4 vCPUs (AMD EPYC), summing to 8 s.", "Its runs, timed or not, include those on the perfect crystal, and the semilocal search for the defect's structures."]}}